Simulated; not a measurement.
{"formula": "K2O", "space_group": "Fm-3m", "property": "a structure, formation energy and energy above competing phases from up to four learned potentials", "method": {"name": "a look by learned potentials, starting from the crystal as relaxed in r²SCAN", "program": "UPET 0.3.1; MACE 0.3.16; ASE 3.30", "run_in": "the learned potential PET-MAD", "as_run": ["Learned potentials relaxed the crystal again, with its symmetry kept, so the structure and all values here come from their relaxations and not from DFT's. They give no moments and no gap. This is PET-MAD's structure."], "in_general": "Up to four learned potentials, and not DFT, relax the crystal, its elements and its likeliest competing phases: PET-MAD 1.6 and PET-OMATPES, which learned r²SCAN, and PET-OMat and MACE-MPA-0, which learned PBE. The first that suits it gives the values. None has dispersion or tells magnetic orders apart. For nine in ten dense, nonmagnetic crystals, volume was within 1% of r²SCAN's, and energy above competing phases within 25 meV per atom. ASE relaxes each structure, and our own scripts compare their energies. A gas is taken as a solid, with a fixed correction to r²SCAN's gas in the potentials that learned that functional."}, "notes": ["potential | learned from | space group | volume (Å³ per atom) | formation energy (eV per atom) | height above the lowest mixture (meV per atom)", "Fixed settings of the potentials' relaxations of a crystal and its competing phases, unless a run says otherwise: BFGS moves the atoms and the cell together, in steps of up to 0.15 Å, until the forces are under 0.003 eV/Å or ten energies in a row lie within 0.04 meV per atom. It stops after 300 steps, or fewer in a cell of over 20 atoms, and has then settled only if its energy moved by under 2 meV per atom in the last fifth of those steps."], "values": {"volume_in_a_learned_potential_at_its_own_relaxed_structure_in_Å³_per_atom": 21.47, "formation_energy_in_a_learned_potential_at_its_own_relaxed_structures_in_eV_per_atom": -1.182, "energy_above_competing_phases_in_a_learned_potential_at_its_own_relaxed_structures_in_meV_per_atom": -203}, "structure": {"cell": {"a": 6.363}, "sites": [["K", "8c", 0.25, 0.25, 0.25], ["O", "4a", 0, 0, 0]], "relaxed_in": "r²SCAN", "starting_structure": "a measured one from the Crystallography Open Database"}, "notes_on_the_results": {"notes": ["Learned potentials relaxed the crystal again, with its symmetry kept, so the structure and all values here come from their relaxations and not from DFT's. They give no moments and no gap. This is PET-MAD's structure.", "Relaxed K₂O: space group Fm-3m, 3 atoms in the primitive cell, 21.47 Å³ per atom, 2.43 g/cm³", "{\"group\": \"Fm-3m\", \"cell\": {\"a\": 6.363}, \"sites\": [[\"K\", \"8c\", 0.25, 0.25, 0.25], [\"O\", \"4a\", 0, 0, 0]]}", "Neighbours: K has 4 O at 2.76 Å [KO₄ tetrahedron]. O has 8 K at 2.76 Å [OK₈ cube]. The shortest K–K distance is 3.18 Å.", "PET-MAD | r²SCAN | Fm-3m | 21.47 | −1.182 | −203", "PET-OMATPES | r²SCAN | Fm-3m | 21.48 | −1.229 | −210", "PET-OMat | PBE | Fm-3m | 22.74 | −1.024 | −140", "MACE-MPA-0 | PBE | Fm-3m | 23.01 | −0.984 | −140", "Each potential's energies are on its own scale. It relaxed the elements too, and the listed phases that were likeliest to compete: 5 compounds of other formulas. In PET-MAD the energy above these competing phases is −203 meV per atom, which is the height above the mixture.", "In PET-MAD and PET-OMATPES, the lowest mixture is 67% K₃O (from OQMD, space group C2/m, relaxed from P-1) and 33% K₂O₂ (structure by analogy, space group Immm), by atoms. In PET-OMat, it is 67% K₃O (from OQMD, space group P-1) and 33% K₂O₂ (from the Materials Project, space group Cmce), by atoms. In MACE-MPA-0, it is 67% K₃O (from OQMD, space group P-1) and 33% K₂O₂ (structure by analogy, space group Immm), by atoms.", "Relaxing the crystal took 0 steps in PET-MAD, one step in PET-OMATPES, 3 steps in PET-OMat and 3 steps in MACE-MPA-0."]}, "run_times": {"this_calculation": ["The learned potentials MACE-MPA-0, PET-MAD, PET-OMat and PET-OMATPES, relaxation in each, 11 runs: from 19 s (3 atoms) to 50 s (24 atoms) on 4 vCPUs (AMD EPYC), summing to 6.1 min."]}}